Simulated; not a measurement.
{"formula": "Sr4Ca4Co7FeO24", "space_group": "Cm", "property": "Bader charges", "method": {"name": "r²SCAN+U (U = 2.3 eV on Co and 2.5 eV on Fe), with Bader's analysis of the density", "program": "our DFT code", "known_error": "In our tests on over 100 crystals, our DFT code's and VASP's mean charges of an element differed by 0.01 e in the median, and by about 0.3 e at most, in perchlorates, where our DFT code's match a calculation with all the electrons."}, "notes": ["Sites are numbered by element in the order of the structure's list, and are given only where an element's atoms differ by 0.05 e or more.", "A Bader charge is not an oxidation state: in a salt it's usually smaller, and in an alloy it also counts how the atoms share the space.", "Our own script averages the atoms' charges, and gives any maximum of the density on a bond between two like atoms of a non-metal or metalloid to those atoms.", "Electrons between the atoms, as in an electride, count as an atom's unless the density has a maximum there.", "The remaining notes are on the crystal's structure and ground state.", "r²SCAN+U can choose the wrong magnetic order, or give one to a crystal that really has none."], "caution": "The crystal's structure or ground state is in some doubt; see the notes after the results.", "values": {"mean_charges_e": {"Sr": 1.63, "Ca": 1.63, "Co": 1.76, "Fe": 1.96, "O": -1.14}, "charges_of_unlike_sites_e": {"O1": -1.12, "O2": -1.09, "O3": -1.1, "O4": -1.14, "O5": -1.13, "O6": -1.16, "O7": -1.15, "O8": -1.15, "O9": -1.15, "O10": -1.17, "O11": -1.18, "O12": -1.14, "O13": -1.09, "O14": -1.1}, "mean_basin_volumes_Å3": {"Sr": 14.7, "Ca": 11.6, "Co": 6.9, "Fe": 6.5, "O": 11.7}}, "structure": {"cell": {"a": 10.892, "b": 10.791, "c": 7.503, "beta": 89.26}, "sites": [["Sr", "2a", 0, 0, 0], ["Sr", "2a", 0.5003, 0, 0.5007], ["Sr", "4b", 0.2493, 0.2475, 0.5009], ["Ca", "2a", 0.0083, 0, 0.5006], ["Ca", "2a", 0.4946, 0, 0.0008], ["Ca", "4b", 0.2534, 0.2451, 0.0055], ["Co", "2a", 0.25, 0, 0.2489], ["Co", "2a", 0.2487, 0, 0.7531], ["Co", "2a", 0.75, 0, 0.7522], ["Co", "4b", 0.5008, 0.2502, 0.2496], ["Co", "4b", 0.4996, 0.2497, 0.7543], ["Fe", "2a", 0.7498, 0, 0.2481], ["O", "2a", 0.2752, 0, 0.5159], ["O", "2a", 0.2243, 0, 0.9891], ["O", "2a", 0.7254, 0, 0.9888], ["O", "2a", 0.7759, 0, 0.5134], ["O", "4b", 0.1166, 0.3677, 0.7335], ["O", "4b", 0.1299, 0.379, 0.2718], ["O", "4b", 0.1189, 0.1206, 0.7191], ["O", "4b", 0.1263, 0.1186, 0.2792], ["O", "4b", 0.375, 0.124, 0.7926], ["O", "4b", 0.372, 0.1216, 0.217], ["O", "4b", 0.3676, 0.3753, 0.2217], ["O", "4b", 0.3781, 0.3633, 0.777], ["O", "4b", 0.5302, 0.2516, 0.0162], ["O", "4b", 0.4797, 0.2493, 0.4853]], "relaxed_in": "r²SCAN+U (U = 2.3 eV on Co and 2.5 eV on Fe)", "starting_structure": "a calculated one from the Materials Project"}, "ground_state": {"method": "r²SCAN+U", "program": "our DFT code", "energy_above_hull_meV_per_atom": 98, "magnetic_order": "ferromagnetic", "kind_of_order_is_decided_in_this_method": false}, "notes_on_the_results": {"notes": ["The remaining notes are on the crystal's structure and ground state.", "The magnetic order is undecided, since the lowest states are too close to rank with confidence.", "The crystal comes out as a metal with its U, which suits insulators: a U favours moments, and an order of charges or orbitals that would open a gap can be missed."]}, "run_times": {"this_property": ["Our DFT code, r²SCAN+U single point with Bader charges (40 atoms, 200 k-points, spin-polarised): 7.4 min on 16 vCPUs (AMD EPYC)."]}}